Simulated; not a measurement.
{"material": "amorphous Si₇₇N₂₃ at 2.402 g/cm³", "nominal_atomic_percent": {"N": 23.0, "Si": 77.0}, "how_its_cells_were_made": "Learned potentials (NEPs) cooled 6 melts of about 100 atoms (starting temperature 2800 to 3200 K) at 4.9 to 5.5 K/ps, at the stated density. Of several coolings of each, the amorphous one of lowest energy was annealed by the learned potential PET-MAD. The amorphous ones were 5 from NEP89 and 1 from the NEP fitted to PBEsol. VASP, in r²SCAN+rVV10 without spin, then relaxed each glass's atoms at 0 K. Springs hindered gas molecules from forming while it was hot. The density is an input. So fast a quench leaves far more dangling bonds than a real film has, and the composition may really crystallise or unmix.", "cell": "Number 4 of 6. One cell's values scatter about the glass's.", "atoms_in_the_cell": {"N": 24, "Si": 79}, "structure": {"method": "A learned potential's quench, last relaxed in r²SCAN+rVV10 by our DFT code.", "cubic_cell_side_angstrom": 12.088, "positions_angstrom": {"N": [[11.46, 5.68, 4.52], [7.34, 8.12, 4.58], [9.94, 3.31, 1.9], [9.05, 4.41, 11.69], [11.54, 10.55, 2.78], [6.78, 6.02, 6.58], [8.73, 10.63, 5.03], [5.89, 4.64, 4.24], [9.85, 0.68, 3.19], [9.57, 3.05, 9.28], [10.57, 3.03, 4.55], [9.96, 4.33, 6.86], [8.62, 5.33, 4.61], [5.24, 2.32, 2.93], [7.94, 2.74, 3.66], [7.46, 4.81, 1.96], [7.12, 0.13, 3.09], [10.68, 8.73, 0.87], [8.46, 5.49, 9.02], [6.03, 4.34, 8.53], [7.5, 2.2, 1.02], [8.85, 10.04, 2.61], [10.12, 8.23, 3.75], [6.13, 7.12, 9.04]], "Si": [[0.58, 5.08, 3.33], [7.49, 4.44, 3.66], [2.36, 3.69, 4.24], [8.72, 11.02, 6.77], [3.57, 5.51, 6.83], [4.0, 7.08, 10.89], [4.83, 5.03, 11.68], [9.79, 7.45, 6.78], [10.81, 8.66, 10.02], [7.94, 6.71, 5.53], [4.35, 6.3, 2.39], [2.45, 3.43, 6.66], [11.35, 2.99, 9.44], [1.12, 0.44, 4.66], [0.26, 1.48, 10.96], [7.51, 7.7, 0.22], [0.93, 10.44, 3.71], [4.0, 1.11, 3.12], [4.65, 11.54, 11.18], [3.13, 4.02, 0.98], [4.27, 11.47, 1.53], [0.13, 0.19, 7.73], [4.51, 4.01, 3.18], [10.57, 5.37, 11.81], [5.52, 1.52, 10.38], [0.86, 8.7, 5.3], [2.12, 6.04, 1.66], [11.14, 7.35, 4.9], [10.75, 12.06, 12.0], [7.68, 9.85, 1.19], [2.78, 9.87, 2.34], [2.82, 7.45, 5.54], [10.17, 4.62, 5.14], [8.66, 11.61, 3.57], [6.33, 5.91, 1.18], [6.14, 10.79, 2.62], [10.16, 9.44, 7.87], [6.55, 11.13, 7.76], [6.52, 10.44, 10.08], [8.47, 3.7, 1.06], [6.93, 5.83, 8.3], [9.96, 5.59, 8.11], [0.28, 9.98, 7.2], [3.43, 1.39, 7.52], [7.26, 1.12, 11.8], [9.1, 2.92, 7.57], [4.93, 10.4, 6.21], [9.6, 2.4, 3.31], [11.57, 9.88, 11.89], [0.71, 7.35, 9.81], [6.05, 3.77, 10.19], [4.38, 7.0, 8.6], [1.82, 1.81, 2.89], [8.37, 11.26, 11.49], [11.51, 4.06, 1.5], [10.02, 0.81, 7.08], [11.67, 5.3, 9.69], [1.73, 9.63, 0.24], [3.96, 8.16, 3.62], [8.45, 4.1, 10.13], [1.92, 7.39, 11.84], [6.12, 8.14, 10.47], [1.9, 9.11, 8.67], [6.86, 1.81, 2.67], [5.88, 9.19, 4.4], [3.49, 0.18, 5.42], [11.4, 1.79, 5.5], [1.19, 2.64, 0.75], [3.7, 8.74, 7.25], [5.68, 4.78, 5.93], [0.37, 2.59, 7.35], [11.27, 0.13, 2.24], [5.7, 1.18, 8.09], [1.77, 0.5, 9.35], [2.59, 10.63, 10.38], [10.47, 9.29, 2.43], [6.64, 3.14, 7.33], [8.69, 9.1, 4.18], [9.82, 7.6, 11.89]]}}, "density": {"method": "It's an input.", "g_per_cm3": 2.4}, "pressure": {"method": "The static pressure at that density, in r²SCAN+rVV10 by our DFT code.", "known_error": "It was within 1.5 GPa of VASP's in 19 films. It depends on the quench, and isn't a prediction of a deposited film's stress.", "gpa": -0.6}, "thermal_conductivity": {"method": "Calculated by the harmonic theory of Allen and Feldman, in r²SCAN+rVV10 without spin, by our plane-wave PAW DFT code. That relaxed the cell's atoms again at its volume, to 0.003 eV/Å, and found its force constants by perturbation theory, at 500 eV and the k-point (¼, ¼, ¼). They were interpolated to 4×4×4 wavevectors. The long-ranged forces of the Born charges are left out in this cell, where the filled and empty levels at that k-point, which may be a defect's, lie within 0.5 eV, and the levels there are smeared by 0.05 eV. A mode's diffusivity sums its couplings to the others by the heat flux, and we gave that sum's delta function a Gaussian's standard deviation of 1.2 meV, which is four spacings of the lower half of the modes. The modes have Bose–Einstein statistics, and the structure is frozen at every temperature. Anharmonicity, the long free paths of sound waves, any electrons' heat and a film's interfaces are left out.", "known_error": "It failed its check, and can read far too low. For 17 films of silicon nitride, silicon and carbon at room temperature, it gave a median 0.7 of the measured value, and 0.4 to 1.0 for eight in ten. It told them apart no better than one constant does. Hydrogenated silicon came out at a third of the measured value, and a bulk diamond-like carbon at under a tenth. Three carbon films read 0.8 to 1.5 at room temperature, and 0.4 to 0.9 at 100 K.", "cautions": ["Some of these results are doubtful; see the notes after them."], "at_300_k_w_per_m_k": 0.783, "along_x_y_and_z_at_300_k_w_per_m_k": [0.736, 0.815, 0.797], "by_temperature_w_per_m_k": {"100 K": 0.423, "150 K": 0.583, "200 K": 0.682, "250 K": 0.743, "300 K": 0.783, "400 K": 0.828, "500 K": 0.852, "600 K": 0.865}, "notes_on_the_results": {"cautions": ["In this cell, halving or doubling the Gaussian changes the value at 100 K by 18%."]}}, "run_times": ["r²SCAN+rVV10 relaxation, perturbation theory and Allen–Feldman sums in our DFT code (103 atoms): 686 s on 16 vCPUs (AMD EPYC)."]}